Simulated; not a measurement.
{"formula": "MgHf", "space_group": "Pmmn", "property": "Bader charges", "method": {"name": "r²SCAN, with Bader's analysis of the density", "program": "our DFT code", "known_error": "In our tests on over 100 crystals, our DFT code's and VASP's mean charges of an element differed by 0.01 e in the median, and by about 0.3 e at most, in perchlorates, where our DFT code's match a calculation with all the electrons."}, "notes": ["Sites are numbered by element in the order of the structure's list, and are given only where an element's atoms differ by 0.05 e or more.", "A Bader charge is not an oxidation state: in a salt it's usually smaller, and in an alloy it also counts how the atoms share the space.", "Our own script averages the atoms' charges, and gives any maximum of the density on a bond between two like atoms of a non-metal or metalloid to those atoms.", "Electrons between the atoms, as in an electride, count as an atom's unless the density has a maximum there.", "The values leave out spin–orbit coupling."], "caution": "Some of these results are doubtful; see the notes after them.", "structure": {"origin_choice": 2, "cell": {"a": 3.114, "b": 5.139, "c": 11.165}, "sites": [["Mg", "2a", 0.25, 0.25, 0.0508], ["Mg", "2b", 0.25, 0.75, 0.2035], ["Hf", "2a", 0.25, 0.25, 0.5406], ["Hf", "2b", 0.25, 0.75, 0.6948]], "relaxed_in": "r²SCAN", "starting_structure": "a calculated one from the Open Quantum Materials Database"}, "values": {"mean_charges_e": {"Mg": null, "Hf": -0.82}, "charges_of_unlike_sites_e": {"Hf1": -0.11, "Hf2": -1.52}, "mean_basin_volumes_Å3": {"Mg": 12.8, "Hf": 30.8}, "electrons_outside_the_atoms_per_formula_unit": null}, "ground_state": {"method": "r²SCAN", "program": "our DFT code", "energy_above_hull_meV_per_atom": 42, "magnetic_order": "none"}, "notes_on_the_results": {"notes": ["The density has maxima away from the nuclei, whose 0.10 electrons per formula unit belong to no atom.", "Some are so faint that a small change of the density could remove them. Mg has +0.92 e with them and about +0.82 without, so its charge is not settled.", "The basins leave out 2% of the cell, where the density is under 0.001 electrons per bohr³ or belongs to no atom.", "The remaining notes are on the crystal's structure and ground state.", "The crystal lies 42 meV per atom above another structure of this formula, one from Alexandria in space group P4/nmm."]}, "run_times": {"this_property": ["Our DFT code, r²SCAN single point with Bader charges (8 atoms, 504 k-points): 89 s on 4 vCPUs (Intel Xeon)."]}}